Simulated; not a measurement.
{"formula": "AgCd2AlO4", "space_group": "I-42m", "property": "point defect", "of": {"defect": "Cd on Al's site"}, "method": {"name": "r²SCAN supercell at one k-point, searched from several starting structures in PBEsol, relaxed in VASP, given its energies by single points in our DFT code, corrected for its size, and set against HSE06's band edges", "program": "VASP 6.6.1 for the supercells' structures, with our DFT code for their energies, our DFT code for the band edges and the permittivity, and pydefect 0.10.1 for the correction", "known_error": "This sort of defect wasn't checked systematically, but donors' levels deeper than 0.1 eV were 0.4 eV from measured ones on average, and anion vacancies' 0.6 eV; formation energies were 0.5 eV off for Schottky and Frenkel pairs, nearly all in halides, and a like calculation of neutral oxygen vacancies was 0.8 eV off. All those tests but the oxygen vacancies' had VASP's energies for the supercells, and not our DFT code's. The cells weren't relaxed again in our DFT code, which would usually change the energies only slightly."}, "notes": ["Charges from +1 to −1 were calculated, in a supercell of 64 atoms whose images lie 10.2 Å apart. There, at one mean-value k-point, away from Γ, VASP relaxed eleven defect structures with PBEsol, and then, with r²SCAN, the best at each charge that the defect held. A relaxation stops, often at its first step in the second functional, once it is predicted to gain under 4 meV more in the first or 8 meV in the second, and that gain is counted. One that runs out of steps may have up to 50 meV left. The size correction (after Kumagai and Oba) uses a static permittivity of 9.7 to 19.1 by axis.", "The remaining notes are on the crystal's structure and ground state.", "r²SCAN puts Cu's and Ag's filled d levels too high, so such a compound's gap is typically 0.8 to 1.5 eV too narrow, and can close."], "caution": "Some of these results are doubtful; see the notes after them.", "structure": {"cell": {"a": 5.116, "c": 8.756}, "sites": [["Ag", "2a", 0, 0, 0], ["Cd", "4d", 0, 0.5, 0.25], ["Al", "2b", 0, 0, 0.5], ["O", "8i", 0.2011, 0.2011, 0.3854]], "relaxed_in": "r²SCAN", "starting_structure": "a calculated one from the Alexandria database"}, "values": {"host_band_gap_eV": 1.36, "stable_charges": [0, -1], "transition_levels": [{"charges": "0/-1", "above_valence_band_eV": 1.06, "below_conduction_band_eV": 0.3}], "formation_energy_with_fermi_level_at_valence_band_top_eV": {"0": 1.95, "-1": 3.01}, "formation_energy_with_fermi_level_in_mid_gap_eV": 1.95, "growth_for_these_energies": {"chemical_potentials_from_elements_at_0_K_eV": {"Cd": -1.6, "Al": -6.89}, "in_equilibrium_with": ["the phases into which the crystal would decompose, in its place", "elemental Ag", "solid CdO from the Materials Project", "solid AgAlO₂ from the Materials Project", "solid Al₂O₃ from the Materials Project"]}, "unpaired_electrons": {"0": 1, "-1": 0}}, "ground_state": {"method": "r²SCAN", "program": "our DFT code", "energy_above_hull_meV_per_atom": 93, "magnetic_order": "none"}, "notes_on_the_results": {"notes": ["Aligned by the mean electrostatic potential, HSE06's valence-band top lies 0.81 eV below r²SCAN's, and its conduction-band bottom 0.30 eV above r²SCAN's, whose gap is 0.25 eV with the supercell's settings. Unless it is said below, a deep level stays put while those edges move, so its depth changes by that edge's shift.", "The formation energies and levels are from single points in our DFT code with r²SCAN, at the same k-point, on the structures that VASP relaxed: the perfect cell's and the defect's at charges of +1, 0 and −1, and also as the trapped hole distorts it. The elements' energies are our DFT code's too, as the chemical potentials are. The structures, the spins, the orbitals that decide which states count and the relaxation that follows a capture are VASP's. So are r²SCAN's own gap and band edges above.", "At a charge of −1, it has 4 O at 2.15 Å, where Al had 4 O at 1.77 Å. At a charge of 0, with one unpaired electron and 39% of the atoms' spin on three Ag and one O, it has 4 O at 2.15 Å, where Al had 4 O at 1.77 Å.", "By these energies the crystal can't form from O₂ at 1000 K and 1 bar (−1.10 eV for O), so, of the growths that its competing phases allow, the one that needs the least of that gas is taken, whether or not it is the best. These energies put the crystal 93 meV per atom above its competing phases of other formulas, so it is taken as level with them, which narrows the chemical potentials' range or fixes them.", "The following capture's numbers are only for information, and aren't settled, since its level may in truth be shallow. At a charge of −1 the defect can capture a hole from the valence-band top, which frees 1.06 eV. The atoms then move, by 1.2 amu^½ Å in mass-weighted distance, and give 0.24 eV to phonons, so the emission peaks at 0.82 eV. Of that relaxation, 0.19 eV is the correction for the cell's size, mostly for the ions' polarisation beyond it. The motion and its forces are only those within the cell. They relax too little within the cell for the phonons' energy to be told from noise, but by a classical estimate the band is 0.26 eV wide at half its height at 300 K. As it came, that energy is 39 meV, for a Huang–Rhys factor of 6.1, which is only for information. The two states' parabolas cross 0.71 eV up, which is the classical barrier to capture without light. Any error in HSE06's gap passes into these energies.", "With the Fermi level at the valence-band top, the formation energy is 2.98 eV at a charge of +1. By these runs that charge is never stable, and in a larger cell the defect may not keep it.", "No growth is in equilibrium with so unstable a crystal. Its own atoms' chemical potentials are on average 0.09 eV higher than those that are used, and one element's may be many times that, which would shift the formation energies, but not the levels. The supercell's shape and volume were held, and the strain around this Cd reaches its images, so the formation energies may be too high or too low.", "The depth of the level (0/−1) is nearly all the valence-band top's move to HSE06's and the size correction, so it may in truth be shallow. Only the nearest neighbours are listed, so longer bonds may be left out."]}, "run_times": {"this_property": ["Our DFT code, r²SCAN single point (8 atoms, 75 k-points): 6 s on 4 vCPUs (AMD EPYC).", "Our DFT code, HSE06 single point with band energies (8 atoms, 147 k-points, bands at 2 k-points): 8.9 min on 16 vCPUs (AMD EPYC).", "Our DFT code, r²SCAN single point with band energies (8 atoms, 6×6×6 k-mesh, bands at 4 k-points): 7 s on 4 vCPUs (AMD EPYC).", "Our DFT code, r²SCAN DFPT Γ-point phonons, permittivity and Born charges with their ground state (8 atoms, 300 k-points, 9×9×9 k-mesh for the density and further k-points of its own for the field's response): 67 s on 16 vCPUs (AMD EPYC).", "Our DFT code, r²SCAN DFPT Γ-point phonons with their ground state (8 atoms, 12×12×12 k-mesh): 79 s on 16 vCPUs (AMD EPYC).", "pydefect, finite-size charge corrections, 22 runs: 2 to 3 s each on 4 vCPUs (AMD EPYC), summing to 55 s.", "Our DFT code, r²SCAN single point, 5 runs (64 atoms, 1 k-point): from 48 s (charged cell) to 2.0 min (spin-polarised) on 4 vCPUs (Intel Xeon), summing to 5.9 min.", "Our DFT code, r²SCAN single point with band energies (8 atoms, 6×6×6 k-mesh, bands at 18 k-points): 24 s on 4 vCPUs (Intel Xeon).", "Its runs, timed or not, include those on the perfect crystal, and any on an element, but not those behind its hull of competing phases."]}}